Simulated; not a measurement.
{"material": "amorphous TiO₂", "defect": "interstitial Li", "method": "These results are calculated by density functional theory, in the hybrid HSE06 unless a key names another functional. The film is modelled by 6 periodic cells, with no surface, which were chosen from 8 for a low energy and a wide gap. First the learned potential PET-MAD-S 1.6 quenched them from the melt at about 50 K/ps, with springs to keep hot anions from pairing. r²SCAN then aged each by keeping whichever of over 100 local disturbances lowered it, and r²SCAN+rVV10 relaxed it to zero stress. Plain r²SCAN then relaxed its atoms once more. Each site is a random hollow of a cell. The film only relaxes about the defect, and isn't melted or annealed with it, so an impurity that was there during growth may be bonded otherwise. The search can move the defect by a bond or more, and to another place at each charge. Our plane-wave PAW DFT code relaxed each charge at fixed volume and spin, first in r²SCAN (500 eV) from distorted starts and from the neighbouring charges' structures, and then in HSE06 (450 eV) from the best of those, at Γ. Spin–orbit coupling and zero-point motion are left out. Charged cells have Kumagai and Oba's correction, and vertical levels that of Gake et al., both in our own code, with the film's dielectric constants from perturbation theory in r²SCAN, at Γ in one to three of its cells.", "known_error": "In our tests, mostly on vacancies, H and main-group guests in oxides and nitrides, a site's thermodynamic level in HSE06 moved by 0.05 eV in VASP at the same structures (root mean square), by 0.2 in a cell four times as large, and by 0.2 with 60% more starts, which moved a mean of six sites by 0.1. Most hardly moved, and a few by 1 eV or more. Those starts moved HSE06's vertical levels by 0.4 eV, and formation energies in both HSE06 and r²SCAN by 0.2, apart from two sites in Si₃N₄. Where we compared them, HSE06's gaps of such cells lay from about 1.5 eV under measured ones (SiO₂ and AlN) to about 1 over (Nb₂O₅), so whether a level near an edge is in a real film's gap isn't settled.", "check_against_measurements": "In HSE06, eleven vertical levels in amorphous oxides were 0.9 eV from measured absorption, photoemission and detrapping energies (root mean square), which misses our bar of 0.6, though an absorption also has the attraction that these leave out. The error in a change was 1.2 eV, against 2.1 for predicting none. HSE06's thermodynamic levels in two silicate glasses failed against redox potentials in melts: under 80% of pairs were in order, and changes were worse than predicting none. A melt compensates each charge and these cells don't, and the errors follow the defect's charge, by about 1 eV for each unit.", "definitions": "A level is the Fermi level at which two relaxed charges are equal in energy, whatever barrier lies between them. A vertical level keeps the atoms of its first charge, and has no attraction between electron and hole. Each method's edges are its own highest filled and lowest empty levels of the same cell with nothing added. They can be tail states, and they and the film's own traps can lie on the miscoordinated atoms that a fast quench leaves. U is the level at which a charge gains an electron less that at which it loses one. It is given only at sites where every carrier is on or beside the defect, and the spin on the Li changes in both steps with no bond between anions made or broken, so its mean needn't be the difference of the mean levels. A carrier counts as spread if under about half of it lies in a sphere of 15 atoms' volume. So small a cell can't hold a shallow, hydrogen-like state. A state with no unpaired electron is spin-restricted. Each method has its own state of each charge, which is the lowest that it found, except that one with a spread carrier has to be 0.7 eV lower to count, and one with a carrier trapped elsewhere 0.5 eV. Charges that weren't tried can be lower, as the film itself can trap further carriers. A bond is any contact within 0.45 Å of the covalent radii's sum that no third atom bridges at over 80°. Formation energies have the Fermi level at the method's own valence edge, and exchange atoms with bcc Li. They leave out what the glass itself gained, where undoing the defect shows a gain. If the Li held all the change, its formal valence would be the charge. An atom's spin or share is that in its Voronoi cell.", "charges_tried": ["+1", "0"], "site": "3 of 6", "place_angstrom": [4.1, 4.77, 7.14], "the_host_cells_atoms_by_number_of_bonds_in_r2scan": {"O": {"2": 15, "3": 51, "4": 6}, "Ti": {"5": 11, "6": 23, "7": 2}}, "structure_before_relaxing_made_from_the_r2scan_host": {"lattice_angstrom": [[10.487, 0.106, 0.014], [0.114, 10.981, 0.241], [0.017, 0.239, 10.713]], "positions_angstrom": {"O1": [6.76, 10.45, 10.22], "O2": [5.53, 4.83, 2.28], "O3": [4.77, 5.55, 10.15], "O4": [4.25, 8.07, 8.54], "O5": [6.57, 1.28, 1.33], "O6": [2.35, 3.66, 6.35], "O7": [2.44, 10.53, 4.53], "O8": [7.01, 5.62, 9.1], "O9": [0.89, 9.74, 0.11], "O10": [2.96, 9.18, 2.09], "O11": [5.14, 6.14, 7.32], "O12": [2.54, 11.28, 7.85], "O13": [1.26, 11.02, 2.43], "O14": [10.51, 5.24, 1.99], "O15": [5.25, 8.4, 5.93], "O16": [8.03, 5.24, 6.68], "O17": [10.33, 3.77, 10.89], "O18": [1.51, 1.32, -0.18], "O19": [10.34, 4.93, 7.31], "O20": [3.52, 6.74, 1.22], "O21": [10.3, 7.32, 6.8], "O22": [0.78, 2.41, 7.95], "O23": [7.03, 9.34, 4.1], "O24": [3.74, 6.77, 4.85], "O25": [6.07, 3.58, 7.82], "O26": [4.7, 3.18, 0.64], "O27": [0.74, 2.7, 3.22], "O28": [9.84, 6.08, 9.46], "O29": [2.83, 9.12, 6.83], "O30": [0.33, 7.08, 0.6], "O31": [8.21, 10.33, 1.95], "O32": [8.21, 3.77, 2.57], "O33": [4.35, 1.87, 6.59], "O34": [9.52, 1.55, 1.7], "O35": [2.28, 6.34, 6.64], "O36": [9.49, 0.78, 10.05], "O37": [1.32, 7.17, 3.48], "O38": [3.7, 0.89, 0.93], "O39": [1.83, 5.41, 9.43], "O40": [3.73, 10.24, 10.18], "O41": [3.15, 4.97, 3.31], "O42": [10.23, 10.97, 6.58], "O43": [1.46, 1.49, 5.5], "O44": [0.58, 9.13, 5.17], "O45": [6.75, 1.93, 5.93], "O46": [3.51, 2.12, 3.72], "O47": [2.32, 4.02, 0.86], "O48": [6.95, 8.31, 8.52], "O49": [8.75, 9.08, 10.48], "O50": [0.47, 4.95, 4.96], "O51": [6.54, 6.06, 4.81], "O52": [5.69, 9.83, 1.75], "O53": [7.14, 3.56, 0.11], "O54": [5.52, 7.39, 3.0], "O55": [8.14, 7.61, 2.1], "O56": [1.34, 7.93, 8.83], "O57": [5.59, 1.83, 9.49], "O58": [9.43, 2.62, 5.8], "O59": [5.1, 4.12, 5.14], "O60": [5.49, 11.17, 4.68], "O61": [5.88, 7.73, 0.26], "O62": [5.42, 10.62, 7.65], "O63": [3.34, 3.02, 9.01], "O64": [6.24, 2.22, 3.41], "O65": [7.73, 0.83, 7.91], "O66": [9.6, 9.26, 8.29], "O67": [8.37, 7.79, 5.57], "O68": [8.86, 3.25, 8.81], "O69": [8.22, 0.63, 4.18], "O70": [10.38, 9.05, 2.5], "O71": [9.11, 6.4, 3.88], "O72": [7.87, 10.01, 6.6], "Ti73": [10.1, 7.09, 2.41], "Ti74": [6.88, 0.27, 3.06], "Ti75": [0.61, 5.41, 10.81], "Ti76": [2.98, 2.71, 10.76], "Ti77": [8.49, 1.1, 5.98], "Ti78": [5.48, 0.38, 0.22], "Ti79": [4.95, 5.67, 3.89], "Ti80": [7.42, 7.51, 3.91], "Ti81": [9.43, 6.11, 5.74], "Ti82": [3.8, 7.49, 6.71], "Ti83": [4.58, 8.16, 1.65], "Ti84": [1.9, 1.37, 3.67], "Ti85": [1.07, 6.27, 8.04], "Ti86": [3.83, 9.94, 8.34], "Ti87": [7.85, 9.9, 8.75], "Ti88": [0.51, 3.39, 6.18], "Ti89": [2.47, 10.56, 0.81], "Ti90": [1.44, 9.22, 3.44], "Ti91": [6.04, 1.59, 7.64], "Ti92": [1.59, 10.61, 6.23], "Ti93": [5.01, 2.14, 4.78], "Ti94": [0.11, 8.61, 9.93], "Ti95": [6.15, 4.94, 6.49], "Ti96": [5.8, 7.1, 9.22], "Ti97": [2.7, 2.28, 7.46], "Ti98": [3.92, 4.97, 1.14], "Ti99": [9.79, -0.08, 1.13], "Ti100": [6.17, 9.84, 5.77], "Ti101": [9.58, 9.05, 6.4], "Ti102": [9.91, 3.35, 2.09], "Ti103": [5.78, 3.96, 9.72], "Ti104": [6.61, 3.27, 1.87], "Ti105": [2.11, 5.84, 4.5], "Ti106": [8.69, 4.97, 8.52], "Ti107": [7.34, 8.94, 0.95], "Ti108": [10.29, 2.3, 9.58], "Li109": [4.1, 4.77, 7.14]}}, "gap_in_hse06_ev": 4.27, "gap_in_r2scan_ev": 3.01, "levels": [{"charges": "+1/0", "above_valence_edge_in_hse06_ev": 3.58, "below_conduction_edge_in_hse06_ev": 0.69, "above_valence_edge_in_r2scan_ev": 2.85, "notes_on_hse06": ["Here a carrier lies mainly on the film's atoms beyond the defect's first neighbours at charge 0, in a trap that the film has anyway or that the defect made."]}], "states_in_hse06": [{"charge": "+1", "unpaired_electrons": 0, "lowest_of_the_charges_tried_at_fermi_levels": "below 3.58 eV", "formation_energy_in_r2scan_ev": -5.11, "correction_included_in_hse06_ev": 0.11, "bonds_of_the_added_Li": "O at 1.91, O at 1.98, O at 1.99, O at 2.03 Å", "unpaired_electrons_tried_in_either_method": [0], "starts": {"HSE06": 2, "r²SCAN": 6}, "largest_force_ev_per_angstrom": 0.025, "relaxed_positions_of_atoms_that_moved_over_0.15_angstrom": {"O3": [4.74, 5.47, 10.02], "O21": [10.43, 7.37, 6.72], "O24": [3.48, 6.5, 4.93], "O30": [0.16, 7.11, 0.59], "O35": [2.5, 6.21, 7.23], "O36": [9.49, 0.9, 10.16], "O37": [1.31, 7.25, 3.35], "O39": [1.78, 5.5, 9.58], "O40": [3.59, 10.18, 10.1], "O41": [3.21, 4.95, 3.05], "O54": [5.37, 7.37, 3.04], "Ti85": [0.99, 6.39, 8.13], "Ti105": [2.0, 5.75, 4.11], "Li109": [3.38, 5.1, 8.61]}}, {"charge": "0", "unpaired_electrons": 1, "carriers": "some trapped elsewhere in the film", "lowest_of_the_charges_tried_at_fermi_levels": "above 3.58 eV", "formation_energy_in_r2scan_ev": -2.26, "bonds_of_the_added_Li": "O at 1.90, O at 1.95, O at 1.98, O at 2.01 Å", "atoms_with_most_spin": [{"atom": "Ti79", "spin": 0.72, "from_the_added_atom_angstrom": 5.0, "bonds": "O at 1.93, O at 1.98, O at 2.02, O at 2.03, O at 2.07, O at 2.08 Å"}], "other_minima": [{"uncorrected_energy_over_this_in_hse06_ev": 0.11, "unpaired_electrons": 1}], "unpaired_electrons_tried_in_either_method": [1], "starts": {"HSE06": 2, "r²SCAN": 15}, "largest_force_ev_per_angstrom": 0.027, "relaxed_positions_of_atoms_that_moved_over_0.15_angstrom": {"O15": [5.16, 8.35, 5.81], "O21": [10.44, 7.36, 6.72], "O24": [3.37, 6.54, 4.95], "O30": [0.15, 7.12, 0.58], "O35": [2.51, 6.2, 7.28], "O36": [9.49, 0.91, 10.16], "O37": [1.29, 7.27, 3.32], "O39": [1.77, 5.5, 9.6], "O40": [3.59, 10.2, 10.1], "O41": [3.15, 4.94, 3.06], "Ti85": [0.98, 6.38, 8.14], "Ti105": [1.95, 5.75, 4.07], "Li109": [3.37, 5.11, 8.65]}}]}